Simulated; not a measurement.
{"formula": "MgPd2Zn3", "space_group": "C2/m", "property": "plasma frequency and Fermi velocity", "method": {"name": "r²SCAN", "program": "The DFT code and BoltzTraP2 26.3.1", "known_error": "In our tests on 28 metals, its plasma frequencies missed the measured ones by 13% in the median and were mostly too high, most of all in the magnets Fe and FeSn, at 1.7 and 2.6 times the measured."}, "notes": ["BoltzTraP2 interpolated the bands from 7046 irreducible k-points. The sums over the Fermi surface are at 300 K, without spin–orbit coupling. The plasma frequency is Drude's, unscreened. All electrons are taken to have one mean free path λ, which isn't calculated. Correlations that make electrons heavier are left out."], "values": {"plasma_frequency_eV": 5.74, "rms_fermi_velocity_1e5_m_per_s": 7.95, "resistivity_times_mean_free_path_1e-16_ohm_m2": 12.5, "lowest_plasma_frequency_eV": 5.01, "highest_plasma_frequency_eV": 6.54, "resistivity_times_mean_free_path_along_best_axis_1e-16_ohm_m2": 10.2, "resistivity_times_mean_free_path_along_worst_axis_1e-16_ohm_m2": 15.2}, "structure": {"cell": {"a": 14.535, "b": 3.558, "c": 8.283, "beta": 124.77}, "sites": [["Mg", "4i", 0.0917, 0, 0.4749], ["Pd", "4i", 0.2391, 0, 0.3495], ["Pd", "4i", 0.4163, 0, 0.2709], ["Zn", "4i", 0.082, 0, 0.9618], ["Zn", "4i", 0.2511, 0, 0.879], ["Zn", "4i", 0.4163, 0, 0.7871]], "relaxed_in": "r²SCAN", "starting_structure": "a calculated one from the Alexandria database"}, "ground_state": {"method": "r²SCAN", "program": "dft", "energy_above_hull_meV_per_atom": 52, "magnetic_order": "none"}, "notes_on_the_results": {"notes": ["The plasma frequency is 6.54 eV along b, 5.55 at 15° from a and 5.01 at 15° from the normal to the ab plane, with a root mean square of 5.74. On their own k-mesh, these sums have 0.29 states per eV and atom at the Fermi level.", "The resistivity times λ is 10.2 × 10⁻¹⁶ Ω m² along b, 13.2 at 7° from a and 15.2 at 7° from the normal to the ab plane, with a harmonic mean of 12.5."]}, "run_times": {"this_property": ["r²SCAN single point with band energies, 15 runs (12 atoms, 288 k-points): from 19 s (bands at 320 k-points) to 33 s (bands at 314 k-points) on 16 vCPUs, summing to 6.4 min.", "BoltzTraP2, band interpolation and Boltzmann transport, 4 runs (12 atoms, 6 bands): from 7 s (119 irreducible k-points) to 30 s (2,378 irreducible k-points) on 4 vCPUs (Intel Xeon), summing to 58 s.", "BoltzTraP2, band interpolation and Boltzmann transport (12 atoms, 6 bands, 7,046 irreducible k-points): 2.0 min on 32 vCPUs (Intel Xeon).", "Together these used 2.8 vCPU-hours."]}}